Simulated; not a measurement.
{"formula": "PuTe2", "space_group": "P4/nmm", "property": "plasma frequency and Fermi velocity", "method": {"name": "r²SCAN+rVV10", "program": "The DFT code and BoltzTraP2 26.3.1", "known_error": "In our tests on 28 metals, its plasma frequencies missed the measured ones by 13% in the median and were mostly too high, most of all in the magnets Fe and FeSn, at 1.7 and 2.6 times the measured."}, "notes": ["BoltzTraP2 interpolated the bands from 1800 irreducible k-points. The sums over the Fermi surface are at 300 K, without spin–orbit coupling. The plasma frequency is Drude's, unscreened. All electrons are taken to have one mean free path λ, which isn't calculated. Correlations that make electrons heavier are left out.", "In reality an actinide's 5f bands are much changed by spin–orbit coupling and by correlation, which are left out, so these figures are only a rough guide wherever those bands reach the Fermi level.", "These are the figures of the magnetic order that is given, and can change much with that order.", "The remaining notes are on the crystal's structure and ground state.", "A partly filled 5f shell has several states in r²SCAN, and a calculation can end in one that is up to 0.1 eV per atom above the lowest, with another gap and another ranking of the magnetic orders. In our tests, r²SCAN's volumes for metals with moments on plutonium ran from 6% too small to 10% too large.", "The ground state's moments on plutonium are the spins alone, without the orbital moments that spin–orbit coupling brings. The real moments on plutonium, and their order, may be quite different, and in many such metals they vanish.", "DFT can miss strong correlation in the 5f bands of plutonium, so the real states at the Fermi level may be quite different.", "r²SCAN+rVV10 can give a metal moments that are too large, or that the real one lacks, and can choose the wrong order."], "values": {"plasma_frequency_eV": 4.11, "rms_fermi_velocity_1e5_m_per_s": 3.91, "resistivity_times_mean_free_path_1e-16_ohm_m2": 22.8, "lowest_plasma_frequency_eV": 0.5, "highest_plasma_frequency_eV": 5.02, "resistivity_times_mean_free_path_along_best_axis_1e-16_ohm_m2": 15.5, "resistivity_times_mean_free_path_along_worst_axis_1e-16_ohm_m2": 377, "spin_polarisation_of_current_percent": -53}, "structure": {"origin_choice": 2, "cell": {"a": 4.446, "c": 9.024}, "sites": [["Pu", "2c", 0.25, 0.25, 0.277], ["Te", "2a", 0.75, 0.25, 0], ["Te", "2c", 0.25, 0.25, 0.6363]], "relaxed_in": "r²SCAN+rVV10", "starting_structure": "a calculated one from the Materials Project"}, "ground_state": {"method": "r²SCAN+rVV10", "program": "dft", "energy_above_hull_meV_per_atom": 0, "magnetic_order": "ferromagnetic"}, "notes_on_the_results": {"notes": ["The plasma frequency is 5.02 eV in the ab plane and 0.50 along c, with a root mean square of 4.11.", "The resistivity times λ is 15.5 × 10⁻¹⁶ Ω m² in the ab plane and 377 along c, with a harmonic mean of 22.8.", "The mean plasma frequency is 1.99 eV for the majority spin and 3.59 eV for the minority spin, which add in squares. In these sums the two spins have 1.19 and 0.07 states per eV and atom, with root-mean-square velocities of 1.95 and 14.7 × 10⁵ m/s. With one relaxation time, the current's spin polarisation is 53%, in favour of the minority spin.", "The remaining notes are on the crystal's structure and ground state.", "An estimate puts this formula's other structure higher. It rests on a stored DFT result in the DFT code's r²SCAN, shifted by a fit to the scale of the DFT code's r²SCAN+rVV10. Only the shift depends on a structure that a learned potential relaxed."]}, "run_times": {"this_property": ["r²SCAN+rVV10 single point with band energies, 11 runs (6 atoms, 864 k-points, spin-polarised): from 34 s (bands at 126 k-points) to 85 s (bands at 726 k-points) on 16 vCPUs (AMD EPYC), summing to 11 min.", "BoltzTraP2, band interpolation and Boltzmann transport, 5 runs (6 atoms, 9 bands): from 11 s (288 irreducible k-points) to 36 s (1,800 irreducible k-points) on 4 vCPUs (AMD EPYC), summing to 87 s.", "Together these used 2.9 vCPU-hours."]}}